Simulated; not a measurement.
{"formula": "Ti2Ni2IrPtGa2", "space_group": "Pm", "property": "plasma frequency and Fermi velocity", "method": {"name": "r²SCAN", "program": "The DFT code and BoltzTraP2 26.3.1", "known_error": "In our tests on 28 metals, its plasma frequencies missed the measured ones by 13% in the median and were mostly too high, most of all in the magnets Fe and FeSn, at 1.7 and 2.6 times the measured."}, "notes": ["BoltzTraP2 interpolated the bands from 516 irreducible k-points. The sums over the Fermi surface are at 300 K, without spin–orbit coupling. The plasma frequency is Drude's, unscreened. All electrons are taken to have one mean free path λ, which isn't calculated. Correlations that make electrons heavier are left out.", "These are the figures of the magnetic order that is given, and can change much with that order."], "caution": "The crystal's structure or ground state is in some doubt; see the notes after the results.", "structure": {"cell": {"a": 4.51, "b": 4.427, "c": 5.473, "beta": 90.44}, "sites": [["Ti", "1a", 0, 0, 0], ["Ti", "1b", 0.3772, 0.5, 0.4882], ["Ni", "1a", 0.503, 0, 0.744], ["Ni", "1b", 0.8614, 0.5, 0.2462], ["Ir", "1a", 0.4918, 0, 0.2441], ["Pt", "1b", 0.8807, 0.5, 0.747], ["Ga", "1a", 0.9856, 0, 0.4944], ["Ga", "1b", 0.3877, 0.5, 0.9941]], "relaxed_in": "r²SCAN", "starting_structure": "a calculated one from the Open Quantum Materials Database"}, "values": {"plasma_frequency_eV": 3.17, "rms_fermi_velocity_1e5_m_per_s": 2.95, "resistivity_times_mean_free_path_1e-16_ohm_m2": 15.5, "lowest_plasma_frequency_eV": 2.28, "highest_plasma_frequency_eV": 3.81, "resistivity_times_mean_free_path_along_best_axis_1e-16_ohm_m2": 11.0, "resistivity_times_mean_free_path_along_worst_axis_1e-16_ohm_m2": 26.0, "spin_polarisation_of_current_percent": -2}, "ground_state": {"method": "r²SCAN", "program": "dft", "energy_above_hull_meV_per_atom": 21, "magnetic_order": "ferromagnetic", "kind_of_order_is_decided_in_this_method": false}, "notes_on_the_results": {"notes": ["The plasma frequency is 3.81 eV along b, 3.23 at 7° from a and 2.28 at 7° from the normal to the ab plane, with a root mean square of 3.17.", "The resistivity times λ is 11.0 × 10⁻¹⁶ Ω m² along b, 15.5 at 11° from a and 26.0 at 11° from the normal to the ab plane, with a harmonic mean of 15.5.", "The mean plasma frequency is 2.21 eV for the majority spin and 2.27 eV for the minority spin, which add in squares. In these sums the two spins have 0.29 and 0.31 states per eV and atom, with root-mean-square velocities of 2.98 and 2.93 × 10⁵ m/s. With one relaxation time, the current's spin polarisation is 2%, in favour of the minority spin.", "The remaining notes are on the crystal's structure and ground state.", "The crystal's relaxation began in space group P-4m2 with 8 atoms in the primitive cell, and didn't keep that symmetry.", "The magnetic order is undecided, since the lowest states are too close to rank with confidence. DFT often gives a metal weak moments that the real one lacks, so this one's may not be real."]}, "run_times": {"this_property": ["r²SCAN single point with band energies, 3 runs (8 atoms, 768 k-points, spin-polarised): from 2.3 min (bands at 194 k-points) to 11 min (bands at 516 k-points) on 4 vCPUs, summing to 18 min.", "BoltzTraP2, band interpolation and Boltzmann transport, 2 runs (8 atoms, 8 bands): 4 s (194 irreducible k-points) and 6 s (516 irreducible k-points) on 4 vCPUs (AMD EPYC).", "Together these used 74 vCPU-minutes."]}}